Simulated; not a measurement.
{"formula": "K3SrEu2O6", "space_group": "C2/m", "property": "band gap", "method": {"name": "HSE06, without phonons or spin–orbit coupling", "program": "The DFT code, with its own PAW data", "known_error": "We have no test on trivalent europium, whose empty 4f level may set the gap, and in our tests on three chalcogenides of divalent europium, whose gaps start from 4f levels, HSE06 was 1 to 1.5 eV narrower than the measured gap."}, "notes": ["HSE06 with spin–orbit coupling isn't set up here for magnets.", "Spin–orbit coupling, which is left out, splits a partly filled f shell, and may change this gap markedly.", "The remaining notes are on the crystal's structure and ground state.", "r²SCAN can make the volume of a compound of divalent Eu 5% too small. It also binds trivalent Eu too weakly, by about 0.6 eV for each Eu atom beyond its usual error, in our test against measurement.", "r²SCAN can choose the wrong magnetic order in a metal."], "caution": "The crystal's structure or ground state is in some doubt; see the notes after the results.", "values": {"band_gap_eV": 0.23, "gap_type": null, "least_direct_gap_eV": null, "band_gap_with_spin_orbit_eV": null}, "structure": {"cell": {"a": 6.179, "b": 10.802, "c": 6.506, "beta": 108.51}, "sites": [["K", "2a", 0, 0, 0], ["K", "4g", 0, 0.3359, 0], ["Sr", "2d", 0, 0.5, 0.5], ["Eu", "4h", 0, 0.1662, 0.5], ["O", "4i", 0.2058, 0, 0.6926], ["O", "8j", 0.2452, 0.3215, 0.6907]], "relaxed_in": "r²SCAN", "starting_structure": "a guess, made by putting other elements into another crystal's structure, and relaxing or resizing it with learned potentials"}, "ground_state": {"method": "r²SCAN", "program": "dft", "energy_above_hull_meV_per_atom": 7, "band_gap_eV": 0.0, "magnetic_order": "ferromagnetic", "kind_of_order_is_decided_in_this_method": false}, "notes_on_the_results": {"notes": ["By itself the majority spin has a gap of 0.23 eV, and the minority spin one of 5.81.", "The band edges were sought over the whole zone, but the least direct gap wasn't.", "HSE06's state is the lowest that the DFT code found in a search among other orbitals, spin states and valences, in the ground state's cell and magnetic order.", "It lies 1.0 meV per atom below the state that HSE06 reaches without a search, which has no gap.", "So the result hangs on a very small difference in energy.", "Its electrons have less symmetry than the structure, which wasn't relaxed in that state.", "A distortion would probably widen the gap.", "The search can miss a lower state, and doesn't try orders of the charges or orbitals that need a larger cell.", "The gap is from a k-mesh of 80 points, and changes by under 1% on one of 252.", "The remaining notes are on the crystal's structure and ground state.", "Its Eu has a moment of about 6 μB, which marks it as trivalent, or nearly so. The real trivalent ion has no moment in its ground state, since its orbital moment, which is left out here, cancels its spin. r²SCAN also puts its one empty majority-spin 4f level at or just above the Fermi level, which closes any real gap or makes it far too narrow.", "The magnetic order is undecided, since the lowest states are too close to rank with confidence.", "r²SCAN puts europium's filled 4f states too high, which often closes a gap, and then makes its magnetic order unreliable. In that functional the crystal's electrons nearly fill whole bands, so the real one may well be a semiconductor."]}, "run_times": {"this_property": ["HSE06 single point (12 atoms, 80 k-points, spin-polarised): 99 s on 16 vCPUs (Intel Xeon).", "HSE06 search for a lower state of the electrons (12 atoms, 80 k-points, spin-polarised): 31 min on 16 vCPUs (Intel Xeon).", "HSE06 single point with a search for the band edges (12 atoms, 80 k-points, spin-polarised): 36 s on 16 vCPUs (Intel Xeon).", "HSE06 single point with a search for the band edges, on a denser k-mesh (12 atoms, 252 k-points, spin-polarised): 2.1 min on 16 vCPUs (Intel Xeon).", "Together these used 9.5 vCPU-hours."]}}